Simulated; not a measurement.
{"formula": "Zr5Si3", "space_group": "P6_3/mcm", "property": "relaxed structure and ground state", "method": {"name": "OFR2", "program": "VASP 6.6.1", "in_general": "The crystal is relaxed with density functional theory in VASP, a plane-wave PAW code, using OFR2, a meta-GGA functional that takes the density's Laplacian in place of the orbitals' kinetic energy, with spin. DFT starts from a learned potential's guess (PET-MAD or PET-OMat) where that lies near the starting structure, and from the starting structure too where the guess goes far. A few collinear magnetic orders are tried wherever a moment survives, and the relaxation keeps the starting symmetry unless such an order lowers it. All this is at 0 K, for perfectly ordered crystals, without zero-point energy, spin–orbit coupling, a Hubbard U or long-range dispersion forces. VASP gives the energies, forces and stresses, and our own optimiser moves the atoms and the cell, with the stress corrected for the finite cutoff. In our tests 14 of 17 magnets with up to four atoms gave a result, for 4 to 38 core-hours each, and most larger ones hadn't after three hours on 16 CPUs. Its stress missed its energy's slope by enough to move the volumes of elemental H, Mn and Fe by 4 to 5%, and its forces on Zr were noisy by up to 0.08 eV/Å. Two elements that it doesn't take here converged in it to energies that seem too low by over 0.1 eV per atom, and a compound could do the same.", "caveats": ["In our tests this functional took one or more elements, which it isn't run on, to energies that seem too low by over 0.1 eV per atom. A compound could do the same."]}, "values": {"volume_Å3_per_atom": 19.07, "density_g_per_cm3": 5.88, "formation_energy_eV_per_atom": -0.84, "band_gap_eV": 0.0, "magnetic_order": "none"}, "structure": {"cell": {"a": 7.965, "c": 5.552}, "sites": [["Zr", "4d", "1/3", "2/3", 0], ["Zr", "6g", 0.2527, 0, 0.25], ["Si", "6g", 0.6107, 0, 0.25]], "relaxed_in": "OFR2", "starting_structure": "a measured one from the Crystallography Open Database", "before_relaxation": {"space_group": "P6_3/mcm", "cell": {"a": 7.886, "c": 5.558}, "sites": [["Zr", "4d", "1/3", "2/3", 0], ["Zr", "6g", 0.25, 0, 0.25], ["Si", "6g", 0.61, 0, 0.25]]}}, "measured": ["Measured at an unlisted temperature: a = 7.886 Å and c = 5.558 Å (Monatshefte für Chemie 84, 677, 1953; COD 1540890). The relaxed volume is 1.9% larger. In the measured cell, the relaxed fractional coordinates put every atom within 0.03 Å of its measured place."], "notes_on_the_results": {"notes": ["Relaxed Zr₅Si₃: space group P6_3/mcm, 16 atoms in the primitive cell, 19.07 Å³ per atom, 5.88 g/cm³", "Neighbours: Zr1 has 8 Zr (2 at 2.78 and 6 at 3.33 Å) and 6 Si at 2.83 Å. Zr2 has 5 Si (2 at 2.73, 1 at 2.85 and 2 at 2.98 Å) and 10 Zr (4 at 3.33, 4 at 3.43 and 2 at 3.49 Å). Si has 9 Zr at 2.73 to 2.98 Å. The shortest Si–Si distance is 3.29 Å.", "Formation energy: −0.840 eV per atom, from hcp Zr (space group P6_3/mmc) and Si (space group Fd-3m).", "Magnetism: no moments. No lower state came from starting with parallel spins.", "Band gap (OFR2): none, so it is a metal. The density of states at the Fermi level, averaged over about 0.1 eV, is 0.43 per eV per atom."]}, "run_times": {"this_calculation": ["VASP, OFR2 single point, 3 runs (16 atoms, light settings): from 69 min (96 k-points) to 2.5 h (96 k-points, spin-polarised) on 4 vCPUs (Intel Xeon), summing to 5.5 h.", "VASP, OFR2 single point (16 atoms, 175 k-points): 47 min on 16 vCPUs (AMD EPYC).", "The learned potential PET-OMat, finite-difference Hessian to precondition DFT's relaxation, 2 runs (16 atoms): 8 to 10 s each on 4 vCPUs (Intel Xeon).", "VASP, OFR2 relaxation, 2 runs (16 atoms): 38 min (96 k-points, 7 steps) and 38 min (175 k-points, 8 steps) on 16 vCPUs (AMD EPYC).", "VASP, OFR2 single point with band energies (16 atoms, 175 k-points, bands at 68 k-points): 52 min on 16 vCPUs (AMD EPYC).", "Together these used 69 vCPU-hours."]}}